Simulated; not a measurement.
{"formula": "Y2C", "space_group": "P-3m1", "property": "orbital make-up of the electronic states", "method": {"name": "r²SCAN+rVV10, with Löwdin's projections of the states", "program": "our DFT code", "known_error": "In our tests on 61 crystals, our DFT code and VASP agreed within 0.05 eV on a centre and 1 point on a share nine times in ten, but another choice of orbitals often changes a share by 10 to 60% of itself, and typically moves a centre by 0.1 eV, or by 0.3 for an early metal's d and 0.7 for a metal's p."}, "notes": ["Our DFT code projects the states on free atoms' orbitals, made orthogonal by Löwdin's method, and our own script averages over energy, so counts and shares are approximate.", "A shell's centre is the mean energy of the middle 80% of its filled states, over all its element's atoms, and its marks are the means around their 10% and 90% points. Its count includes its share of the bonds, so a formally empty shell has one too.", "Energies are from the Fermi level, and states are counted down to −17 eV. A shell may have gaps between its marks, so its centre is a mean and needn't be a level. Weight in a distant band can pull a mark far out, and the centre too.", "Densities of states are of both spins, and are converged to about 5%, except beside narrow peaks and in dips. Those at the Fermi level are averaged over about 0.1 eV, so beside a steep edge they take in its tail.", "The rest of the states lies in shells that aren't named, such as most elements' outer s, or in no orbital, as between the atoms. Most metals' empty p shells aren't projected on, so their neighbours' counts and shares take in part of that weight.", "The d shell of Y is wide enough to take in part of the neighbours' states, so its weight in the filled states and at the Fermi level can be too high."], "caution": "The crystal's structure or ground state is in some doubt; see the notes after the results.", "values": {"filled_shells": {"Y 4d": {"electrons_per_atom": 1.8, "centre_eV": null, "lower_mark_eV": null, "upper_mark_eV": -0.2}, "C 2p": {"electrons_per_atom": 3.4, "centre_eV": -1.82, "lower_mark_eV": -2.9, "upper_mark_eV": -1.0}}, "states_at_the_fermi_level_per_eV_per_atom": 0.59, "mean_states_per_eV_per_atom_in_ranges_from_the_fermi_level": {"−1.5 to 0 eV": 0.8, "−0.3 to 0 eV": 0.74, "0 to 0.3 eV": 0.48, "0 to 1.5 eV": 0.64}, "shares_at_the_fermi_level_percent": {"Y 4d": 78, "C 2p": 6, "the rest": 16}, "states_at_the_fermi_level_per_eV_per_atom_of_its_element": {"Y 4d": 0.68, "C 2p": 0.11}}, "structure": {"cell": {"a": 3.615, "c": 6.159}, "sites": [["Y", "2d", "1/3", "2/3", 0.2186], ["C", "1a", 0, 0, 0]], "relaxed_in": "r²SCAN+rVV10", "starting_structure": "a calculated one from the Alexandria database"}, "ground_state": {"method": "r²SCAN+rVV10", "program": "our DFT code", "energy_above_hull_meV_per_atom": 22, "magnetic_order": "antiferromagnetic"}, "notes_on_the_results": {"notes": ["Part of Y 4d lies far down, among the s bands, which pull its lower mark down to −6.7 eV, and can pull its centre too, which comes out at −1.75 eV, so neither is given as a value.", "Within 1.5 eV of the Fermi level the density of states, per eV and atom and averaged over about 0.1 eV, is highest (2.11) at the lower end of that range. Within 1.5 eV of the Fermi level it is lowest (0.15) at −1.10 eV.", "The remaining notes are on the crystal's structure and ground state.", "The crystal lies 22 meV per atom above another structure of this formula, a measured one (COD 1531888) in space group R-3m.", "Only some starts reach its moments, and DFT often gives such a metal moments that the real one lacks, so this one's may not be real."]}, "run_times": {"this_property": ["Our DFT code, r²SCAN+rVV10 single point with density of states (6 atoms, 363 k-points, 2,646-point k-mesh for the density of states, spin-polarised): 16 s on 16 vCPUs (AMD EPYC)."]}}